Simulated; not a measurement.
{"material": "amorphous SiO₂/largely crystalline HfO₂ with an oxide layer of 50% Ce and 50% Nb", "family": "dipole layers between amorphous silica and largely crystalline hafnia", "design": {"dopant": "Nb", "codopant": "Ce", "share": 50}, "added_cations_1e14_per_cm2": {"Ce": 3.63, "Nb": 3.63}, "method": "Learned potentials made this structure. NEP89 quenched the two films, and PET-MAD relaxed them, and then, with every mass set to 25 u, melted the middle of the stack at 5000 K, held it at 3200 K for 4.5 ps, cooled it to 1400 K in 9 ps and then to 100 K, and relaxed it. r²SCAN at 500 eV (PAW, Γ point, dipole correction) then relaxed it for up to 12 steps, towards 0.12 eV/Å. Atoms tagged 0 stayed where the potentials put them, and those tagged 2 moved as one body. The undoped stacks' and crystalline oxides' values were calculated beforehand in the DFT code, with the same PAW files. A threshold shift is the vacuum step of a blank, which is the same stack with a layer of HfO₂, less this stack's.", "check_against_measurements": "This method missed its check: for six elements, differences between mean shifts were 0.32 V off, where 0.25 was allowed and predicting no change gives 0.44. That supports a large change's direction, and not its size. The other quantities are unchecked. No measured shift was compared for Ce. No measured shift was compared for Nb.", "limits": "There is no silicon channel, gate metal or fixed charge, and the layer was put at the interface by hand. The potentials have no explicit long-range electrostatics. PET-MAD's energies favour large dipoles more than r²SCAN's do, so it probably exaggerates differences between layers. The slab's free faces can set its gap. The melt's height is fixed by an assumed volume for each oxide, which the added thickness mostly repeats.", "note": "This is one small glass. Its step scatters from glass to glass by 0.6 to 1.2 V, depending on the layer, so only the mean of many is a prediction. A state's shares are as the DFT code divides it among the atoms, and another division would give other shares.", "zero_of_the_shifts": "The blank only adds HfO₂ to HfO₂, which should shift nothing, yet its vacuum step lies 0.26 ± 0.05 V from that of the stack with no layer, for an unknown cause. So the zero of these shifts is unsure by about that much, and those from the blank were mostly more negative than the measured ones.", "threshold_shift_of_all_cells_V": {"mean": -0.477, "standard_error": 0.052, "cells": 123, "mean_from_the_stack_with_no_layer": -0.204}, "r2SCAN": {"vacuum_step_hafnia_less_silica_eV": -1.373, "slab_gap_eV": 1.231, "highest_filled_state_shares": {"O": 0.95, "Si": 0.0, "Hf": 0.04, "Nb": 0.0, "Ce": 0.0}, "lowest_empty_state_shares": {"O": 0.05, "Si": 0.0, "Hf": 0.0, "Nb": 0.0, "Ce": 0.95}, "threshold_shift_V": -0.522, "largest_force_left_eV_per_angstrom": 0.08, "dopants": {"Ce": {"effective_coordination_number": 5.61, "oxygen_bond_angstrom": 2.277, "share_of_its_oxygens_on_Si": 0.22, "share_of_its_oxygens_on_Hf": 0.65}, "Nb": {"effective_coordination_number": 4.96, "oxygen_bond_angstrom": 1.941, "share_of_its_oxygens_on_Si": 0.4, "share_of_its_oxygens_on_Hf": 0.45}}, "Si_O_Si_bridges": 42, "oxygens_on_one_Si": 12, "O_O_bonds": 0}, "structure_from_the_learned_potentials": {"cell_angstrom": [10.5, 10.5, 30.0], "elements": "O O O O Si Si O Si Si Si Si O O Si O O O O Si O O O Si O O O Si Si O Si Si Si Si O O O O Si O O O Si O Si O O O O Si O O O O O O Si Si O Si O O O O O Si O O O O Si O O Hf O O O O O O O O O O O O O O Hf O Hf O Hf O O Hf O O O O O Hf Hf O Hf O O O O O Hf O Hf Hf Hf O Hf O Hf O Hf O O O O O O Hf Hf Hf O Hf O O O Hf Hf Hf O O O O Hf Hf O O Nb Ce O O Nb O O Ce O Ce O Ce Nb Nb O O O O O O O O O O O", "tags": "11100110101111110100100100100100010101110111101110000011010011101010010111211112112221122211221212112121222222211222121212121112221211212112111211111111111111111111111111", "positions_angstrom": [[1.413, 4.224, 11.124], [2.22, 2.91, 16.84], [4.074, 2.012, 12.777], [1.158, 9.436, 7.448], [10.282, 9.322, 8.255], [7.267, 4.607, 11.574], [4.862, 9.998, 12.743], [3.871, 9.848, 6.763], [9.86, 10.324, 15.212], [7.702, 5.45, 6.714], [4.206, 0.093, 9.63], [4.331, 6.804, 11.273], [0.749, 6.687, 10.251], [8.004, 7.356, 12.638], [2.264, 0.08, 13.242], [6.264, 1.816, 14.378], [6.388, 6.367, 6.515], [1.318, 8.472, 12.018], [8.786, 3.986, 9.107], [4.925, 8.612, 6.593], [10.282, 4.516, 9.146], [4.45, 1.598, 9.084], [5.206, 7.167, 7.276], [0.174, 3.492, 15.465], [5.641, 7.363, 8.841], [8.546, 9.056, 5.675], [4.065, 6.369, 12.845], [4.771, 2.083, 7.571], [7.656, 3.997, 5.98], [1.039, 5.151, 9.868], [1.164, 9.407, 5.837], [3.706, 4.853, 8.171], [9.131, 0.048, 6.078], [4.758, 4.942, 9.387], [3.899, 6.18, 7.235], [8.266, 3.758, 10.603], [9.299, 10.493, 7.707], [7.654, 1.272, 13.733], [0.118, 5.129, 13.212], [2.642, 5.604, 12.971], [9.624, 7.906, 7.794], [0.187, 8.016, 10.966], [1.612, 2.999, 13.359], [1.356, 9.227, 13.446], [5.627, 10.033, 10.283], [0.422, 7.996, 5.428], [3.189, 0.246, 10.872], [6.699, 5.82, 10.689], [5.321, 6.313, 10.061], [3.931, 3.467, 7.339], [6.352, 2.299, 7.439], [4.395, 0.877, 6.528], [0.125, 0.099, 5.371], [2.744, 9.601, 5.578], [6.83, 8.283, 11.918], [3.608, 0.49, 12.43], [9.46, 7.758, 6.158], [9.33, 7.688, 11.786], [7.792, 2.586, 6.785], [8.871, 6.288, 5.938], [8.592, 2.415, 17.127], [5.632, 0.24, 18.601], [7.962, 5.612, 12.711], [8.246, 1.367, 5.795], [6.194, 9.787, 11.827], [8.867, 2.793, 7.996], [7.304, 0.375, 12.396], [2.251, 5.004, 8.87], [7.91, 5.144, 8.32], [1.525, 4.475, 12.694], [3.472, 9.816, 8.35], [10.459, 9.201, 9.859], [4.138, 0.252, 17.125], [0.4, 0.729, 18.959], [1.406, 9.441, 24.626], [8.274, 6.04, 20.944], [3.021, 5.861, 20.982], [8.593, 2.621, 13.523], [6.345, 3.466, 12.219], [6.648, 5.943, 24.629], [4.925, 2.234, 17.17], [5.61, 2.445, 20.246], [1.72, 7.691, 22.81], [9.463, 9.446, 24.577], [9.46, 5.95, 24.584], [8.11, 0.491, 19.056], [3.196, 2.468, 21.006], [5.501, 0.693, 24.198], [4.25, 4.2, 22.616], [8.092, 5.947, 23.107], [8.291, 9.386, 21.001], [9.69, 7.756, 20.499], [4.25, 0.694, 22.611], [6.976, 4.195, 22.813], [3.413, 7.976, 15.85], [6.975, 0.695, 22.813], [5.582, 4.463, 18.461], [4.206, 5.953, 24.574], [0.364, 7.873, 18.735], [7.834, 7.641, 14.21], [5.504, 4.195, 24.201], [6.88, 9.357, 19.423], [6.974, 7.695, 22.816], [6.888, 5.997, 19.143], [1.723, 0.693, 22.809], [9.502, 0.695, 22.623], [9.462, 2.445, 24.578], [6.649, 9.445, 24.629], [1.721, 4.197, 22.804], [2.838, 9.443, 23.093], [4.207, 9.446, 24.566], [4.383, 0.772, 20.468], [4.315, 7.617, 20.51], [0.258, 0.693, 24.204], [9.502, 4.197, 22.624], [5.5, 7.694, 24.202], [4.938, 9.155, 16.189], [0.258, 4.194, 24.205], [8.294, 7.755, 18.991], [0.256, 7.692, 24.208], [3.013, 9.414, 20.861], [1.404, 5.94, 24.627], [0.319, 9.43, 20.733], [1.405, 2.447, 24.62], [8.741, 2.437, 20.917], [5.675, 7.738, 18.998], [9.465, 4.319, 20.517], [2.841, 5.945, 23.096], [8.09, 9.445, 23.105], [4.208, 2.446, 24.565], [4.297, 4.164, 20.402], [6.649, 2.444, 24.625], [4.326, 7.489, 13.976], [5.889, 4.202, 15.512], [8.092, 2.444, 23.104], [1.744, 9.545, 19.157], [2.84, 2.446, 23.091], [0.33, 6.018, 20.528], [5.538, 9.494, 20.869], [9.503, 7.692, 22.623], [3.074, 4.62, 18.73], [4.118, 4.098, 16.896], [9.527, 0.554, 20.455], [4.25, 7.693, 22.613], [0.516, 3.776, 19.408], [5.189, 3.262, 13.801], [0.079, 2.603, 17.659], [8.212, 4.404, 18.953], [0.742, 5.706, 17.48], [2.018, 2.18, 15.08], [8.686, 5.374, 15.438], [5.174, 5.27, 13.318], [9.496, 7.179, 16.981], [3.122, 0.6, 18.908], [6.318, 6.324, 15.234], [3.572, 3.553, 14.897], [6.869, 2.406, 18.368], [9.441, 4.165, 14.328], [1.647, 5.936, 19.09], [8.395, 0.421, 14.885], [4.089, 6.143, 16.388], [2.81, 7.489, 19.075], [1.839, 8.294, 14.648], [7.226, 6.569, 17.111], [9.705, 9.127, 16.301], [0.47, 0.957, 15.683], [10.366, 9.757, 13.779], [5.526, 5.84, 20.666], [2.547, 9.324, 17.215], [3.296, 0.927, 15.391]]}, "structure_after_r2SCAN": {"cell_angstrom": [10.5, 10.5, 30.0], "elements": "O O O O Si Si O Si Si Si Si O O Si O O O O Si O O O Si O O O Si Si O Si Si Si Si O O O O Si O O O Si O Si O O O O Si O O O O O O Si Si O Si O O O O O Si O O O O Si O O Hf O O O O O O O O O O O O O O Hf O Hf O Hf O O Hf O O O O O Hf Hf O Hf O O O O O Hf O Hf Hf Hf O Hf O Hf O Hf O O O O O O Hf Hf Hf O Hf O O O Hf Hf Hf O O O O Hf Hf O O Nb Ce O O Nb O O Ce O Ce O Ce Nb Nb O O O O O O O O O O O", "tags": "11100110101111110100100100100100010101110111101110000011010011101010010111211112112221122211221212112121222222211222121212121112221211212112111211111111111111111111111111", "positions_angstrom": [[1.338, 4.262, 11.111], [2.144, 2.877, 16.818], [4.003, 2.016, 12.774], [1.158, 9.436, 7.448], [10.282, 9.322, 8.255], [7.245, 4.61, 11.576], [4.838, 10.012, 12.75], [3.871, 9.848, 6.763], [9.801, 10.319, 15.183], [7.702, 5.45, 6.714], [4.202, 0.093, 9.626], [4.311, 6.83, 11.26], [0.718, 6.71, 10.202], [8.0, 7.357, 12.673], [2.22, 0.076, 13.219], [6.216, 1.818, 14.343], [6.388, 6.367, 6.515], [1.291, 8.464, 11.997], [8.786, 3.986, 9.107], [4.925, 8.612, 6.593], [10.275, 4.526, 9.104], [4.45, 1.598, 9.084], [5.206, 7.167, 7.276], [0.117, 3.464, 15.429], [5.641, 7.363, 8.841], [8.546, 9.056, 5.675], [4.017, 6.383, 12.821], [4.771, 2.083, 7.571], [7.656, 3.997, 5.98], [1.016, 5.174, 9.833], [1.164, 9.407, 5.837], [3.706, 4.853, 8.171], [9.131, 0.048, 6.078], [4.755, 4.945, 9.389], [3.899, 6.18, 7.235], [8.268, 3.784, 10.611], [9.299, 10.493, 7.707], [7.614, 1.29, 13.7], [0.079, 5.171, 13.238], [2.592, 5.631, 12.941], [9.624, 7.906, 7.794], [0.154, 8.017, 10.949], [1.55, 3.025, 13.316], [1.31, 9.227, 13.416], [5.611, 10.015, 10.289], [0.422, 7.996, 5.428], [3.177, 0.252, 10.86], [6.678, 5.835, 10.708], [5.309, 6.321, 10.058], [3.931, 3.467, 7.339], [6.352, 2.299, 7.439], [4.395, 0.877, 6.528], [0.125, 0.099, 5.371], [2.744, 9.601, 5.578], [6.815, 8.293, 11.983], [3.574, 0.484, 12.42], [9.46, 7.758, 6.158], [9.311, 7.664, 11.79], [7.792, 2.586, 6.785], [8.871, 6.288, 5.938], [8.531, 2.395, 17.202], [5.404, 0.249, 18.628], [7.932, 5.602, 12.734], [8.246, 1.367, 5.795], [6.172, 9.793, 11.835], [8.867, 2.793, 7.996], [7.283, 0.394, 12.364], [2.251, 5.004, 8.87], [7.91, 5.144, 8.32], [1.465, 4.513, 12.675], [3.472, 9.816, 8.35], [10.422, 9.215, 9.864], [3.973, 0.257, 17.115], [0.19, 0.728, 18.933], [1.133, 9.422, 24.585], [8.024, 6.03, 20.908], [2.757, 5.829, 20.936], [8.562, 2.629, 13.496], [6.32, 3.47, 12.219], [6.376, 5.924, 24.588], [4.832, 2.23, 17.145], [5.382, 2.446, 20.238], [1.448, 7.672, 22.768], [9.191, 9.427, 24.535], [9.188, 5.931, 24.542], [7.893, 0.44, 19.004], [2.943, 2.455, 20.953], [5.228, 0.674, 24.156], [3.978, 4.182, 22.575], [7.82, 5.928, 23.066], [8.046, 9.373, 20.963], [9.453, 7.754, 20.469], [3.978, 0.674, 22.57], [6.704, 4.176, 22.772], [3.324, 7.971, 15.854], [6.703, 0.676, 22.772], [5.416, 4.454, 18.432], [3.934, 5.934, 24.533], [0.149, 7.844, 18.694], [7.844, 7.604, 14.258], [5.232, 4.176, 24.16], [6.632, 9.337, 19.407], [6.702, 7.676, 22.774], [6.668, 5.989, 19.126], [1.451, 0.674, 22.768], [9.23, 0.676, 22.582], [9.19, 2.426, 24.537], [6.377, 9.426, 24.588], [1.449, 4.178, 22.762], [2.566, 9.424, 23.052], [3.935, 9.427, 24.525], [4.145, 0.769, 20.435], [4.077, 7.596, 20.473], [-0.014, 0.674, 24.163], [9.229, 4.178, 22.583], [5.228, 7.675, 24.16], [4.817, 9.168, 16.202], [-0.014, 4.175, 24.163], [8.078, 7.748, 18.949], [-0.017, 7.673, 24.166], [2.764, 9.401, 20.804], [1.132, 5.921, 24.586], [0.085, 9.414, 20.684], [1.133, 2.428, 24.579], [8.509, 2.43, 20.8], [5.445, 7.715, 18.962], [9.25, 4.324, 20.48], [2.569, 5.926, 23.054], [7.818, 9.426, 23.064], [3.935, 2.427, 24.524], [4.061, 4.139, 20.377], [6.377, 2.426, 24.584], [4.29, 7.484, 13.974], [5.809, 4.181, 15.472], [7.82, 2.426, 23.062], [1.527, 9.545, 19.114], [2.567, 2.427, 23.05], [0.093, 6.032, 20.513], [5.293, 9.459, 20.849], [9.231, 7.673, 22.582], [2.881, 4.622, 18.683], [3.988, 4.087, 16.884], [9.294, 0.538, 20.405], [3.978, 7.674, 22.572], [0.353, 3.81, 19.425], [5.123, 3.258, 13.781], [0.021, 2.615, 17.642], [8.038, 4.445, 18.898], [0.513, 5.662, 17.454], [1.943, 2.191, 15.023], [8.598, 5.317, 15.462], [5.108, 5.263, 13.282], [9.313, 7.167, 16.949], [2.889, 0.615, 18.863], [6.196, 6.302, 15.184], [3.479, 3.575, 14.876], [6.726, 2.395, 18.388], [9.385, 4.179, 14.308], [1.421, 5.908, 19.085], [8.338, 0.423, 14.853], [4.02, 6.133, 16.36], [2.587, 7.455, 19.041], [1.792, 8.289, 14.614], [7.08, 6.575, 17.068], [9.625, 9.129, 16.278], [0.406, 0.946, 15.658], [10.316, 9.748, 13.752], [5.281, 5.828, 20.635], [2.409, 9.29, 17.194], [3.221, 0.938, 15.348]]}, "run_times": ["melt and quench of 2 cells with the learned potential PET-MAD, 64 runs (170 atoms): 2,594 to 6,460 s each on 4 vCPUs (AMD EPYC, Intel Xeon).", "r²SCAN relaxation, 128 runs (170 atoms): 470 to 13,228 s each on 16 vCPUs (AMD EPYC, Intel Xeon).", "HSE06 single point, 4 runs (170 atoms): 803 to 1,091 s each on 16 vCPUs (AMD EPYC)."]}